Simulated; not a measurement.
{"formula": "C16H16BrF3O2", "space_group": "P2_1", "property": "Bader charges", "method": {"name": "r²SCAN+rVV10, with Bader's analysis of the density", "program": "our DFT code", "known_error": "In our tests on over 100 crystals, our DFT code's and VASP's mean charges of an element differed by 0.01 e in the median, and by about 0.3 e at most, in perchlorates, where our DFT code's match a calculation with all the electrons."}, "notes": ["Sites are numbered by element in the order of the structure's list, and are given only where an element's atoms differ by 0.05 e or more.", "A Bader charge is not an oxidation state: in a salt it's usually smaller, and in an alloy it also counts how the atoms share the space.", "Our own script averages the atoms' charges, and gives any maximum of the density on a bond between two like atoms of a non-metal or metalloid to those atoms.", "The remaining notes are on the crystal's structure and ground state.", "In a crystal of molecules, the gap in r²SCAN+rVV10 was typically 35 to 45% narrower than by G₀W₀ in our tests."], "structure": {"cell": {"a": 11.159, "b": 5.325, "c": 12.267, "beta": 100.58}, "sites": [["C", "2a", 0.0032, 0, 0.2893], ["C", "2a", 0.0055, 0.7203, 0.6501], ["C", "2a", 0.0781, 0.2724, 0.4452], ["C", "2a", 0.0879, 0.443, 0.8094], ["C", "2a", 0.1002, 0.8361, 0.3261], ["C", "2a", 0.1167, 0.1746, 0.9685], ["C", "2a", 0.1725, 0.1044, 0.4805], ["C", "2a", 0.1851, 0.887, 0.4216], ["C", "2a", 0.1897, 0.573, 0.8458], ["C", "2a", 0.1973, 0.377, 0.0286], ["C", "2a", 0.2653, 0.2855, 0.1409], ["C", "2a", 0.2734, 0.4987, 0.9503], ["C", "2a", 0.3423, 0.4899, 0.2075], ["C", "2a", 0.3734, 0.3282, 0.9237], ["C", "2a", 0.3803, 0.422, 0.3299], ["C", "2a", 0.4586, 0.1866, 0.3508], ["H", "2a", 0.0701, 0.4423, 0.4916], ["H", "2a", 0.0777, 0.8548, 0.6771], ["H", "2a", 0.109, 0.6658, 0.2801], ["H", "2a", 0.1338, 0.5263, 0.0425], ["H", "2a", 0.1967, 0.2184, 0.1874], ["H", "2a", 0.2119, 0.735, 0.8005], ["H", "2a", 0.2594, 0.7583, 0.4498], ["H", "2a", 0.2901, 0.6658, 0.2003], ["H", "2a", 0.298, 0.3966, 0.3657], ["H", "2a", 0.3214, 0.1221, 0.13], ["H", "2a", 0.3195, 0.6645, 0.9904], ["H", "2a", 0.424, 0.5273, 0.1727], ["H", "2a", 0.4104, 0.0211, 0.3125], ["H", "2a", 0.4302, 0.5805, 0.3735], ["H", "2a", 0.4577, 0.7069, 0.6826], ["H", "2a", 0.4844, 0.1487, 0.4396], ["O", "2a", 0.0616, 0.224, 0.8617], ["O", "2a", 0.0954, 0.9758, 0.0074], ["Br", "2a", 0.2856, 0.1806, 0.6116], ["F", "2a", 0.3297, 0.0979, 0.8898], ["F", "2a", 0.4258, 0.4214, 0.8419], ["F", "2a", 0.4636, 0.2904, 0.0112]], "relaxed_in": "r²SCAN+rVV10", "starting_structure": "a measured one from the Crystallography Open Database"}, "values": {"mean_charges_e": {"C": 0.24, "H": 0.04, "O": -1.19, "Br": -0.07, "F": -0.68}, "charges_of_unlike_sites_e": {"C1": 0.01, "C2": -0.03, "C3": 0.0, "C4": 0.41, "C5": -0.02, "C6": 1.61, "C7": -0.13, "C8": 0.01, "C9": 0.05, "C10": 0.02, "C11": 0.03, "C12": 0.07, "C13": 0.02, "C14": 1.82, "C15": 0.04, "C16": -0.02, "H1": 0.09, "H2": 0.07, "H3": 0.09, "H4": 0.11, "H5": 0.02, "H6": 0.08, "H7": 0.08, "H8": -0.01, "H9": -0.02, "H10": 0.01, "H11": 0.08, "H12": 0.0, "H13": 0.0, "H14": -0.01, "H15": 0.01, "H16": 0.0, "O1": -1.16, "O2": -1.22}, "mean_basin_volumes_Å3": {"C": 8.7, "H": 6.6, "O": 15.7, "Br": 37.2, "F": 14.2}}, "ground_state": {"method": "r²SCAN+rVV10", "program": "our DFT code", "energy_above_hull_meV_per_atom": 193, "magnetic_order": "none"}, "notes_on_the_results": {"notes": ["The remaining notes are on the crystal's structure and ground state.", "Its volume ends 5% smaller than in the measured structure from which it began. The calculation leaves out thermal and zero-point expansion."]}, "run_times": {"this_property": ["Our DFT code, r²SCAN+rVV10 single point with Bader charges (76 atoms, 60 k-points): 53 s on 16 vCPUs (AMD EPYC)."]}}